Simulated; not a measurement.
{"subject": "A step of wet etching: the Si–H bond of SiH₃–H, attacked in water by NH₂O⁻, with 3 further water molecules", "context": "The molecule can be a dissolved product of etching. The etchant is met in alkalis with hydroxylamine. Clusters and etchants are crossed systematically, so this needn't be a workable etch, and one step's rate isn't a film's etch rate.", "cluster_smiles": "[SiH3:1][H:2]", "etchant_smiles": "[O-:3]N", "numbered_atoms": "1 is the centre, 2 leaves it, and 3 or an atom like it attacks. Protons on N, O, S and halogens are free to move, so the names are of the starting forms.", "total_charge": -1, "method": {"search": "A learned potential (OrbMol-v2), with a correction for the solvent that we fitted to DFT, searched at random for the complexes, intermediates and saddles, with protons passing directly or by way of the other molecules. It kept only paths on which the named etchant breaks the named bond, though a water may bind the centre too, and which leave the cluster's other bonds whole. So an attack by another of the molecules, on another bond or on a capping group may be faster. Most of that search ran on a quicker network that we taught to copy the potential, which then refined the lowest. All structures are closed shells, so no path by way of radicals, or of the solid's own electrons and holes, was searched.", "structures_and_vibrations": "B3LYP-D4 in PySCF, in a C-PCM continuum of water with SMD's radii (but at least 2 Å for metals), then converged the lowest candidates, followed each saddle downhill to both its ends by relaxations in short steps, and gave the vibrations, by differences of its forces. Its basis is def2-SVP on H to F, and def2-TZVP on heavier atoms without the main groups' f functions, with diffuse functions on N, chalcogens and halogens. Every structure, vibration and energy here is from DFT or beyond. ", "energies": "Final energies are single points by PySCF, in the def2-TZVPD basis with density fitting, in SMD's continuum of water at 25 °C, with SMD18's radii for Br and I and at least 2 Å for each metal. Elements past Kr have def2's scalar-relativistic core potentials, and there is no other relativity, no spin–orbit coupling and no counterpoise correction. The second continuum is C-PCM, with 1.2 times the van der Waals radii (1.32 Å for H, and at least 2.4 Å for metals) and no surface tensions. The values in a vacuum are on the same structures. There most ions with two or more negative charges don't bind their last electrons, which only the basis holds in. CCSD(T) is a composite estimate of its basis limit in a vacuum, with ωB97M-V's solvation energy added: Hartree–Fock in quadruple zeta, MP2's correlation extrapolated from triple and quadruple zeta (both by PySCF), and Psi4's DLPNO-CCSD(T) less its local MP2 in triple zeta, with its normal cut-offs, but for a tight one on pairs and looser ones on triples. The bases are jun-cc-pV(n+d)Z for H, B to F and Al to Cl, cc-pwCVnZ for the d block, and aug-cc-pwCVnZ less its highest diffuse shell for the heavier p block, with core potentials from Cu on. The d block's outer cores and the heavier p block's d shells are correlated, and other cores are frozen. On 14 small reactions of ours, the local approximation was 0.014 eV (0.6% of their mean size) from canonical CCSD(T) on average, and at most 0.04 eV (3%), and bound every complex a little too weakly.", "charges_and_bond_orders": "Charges, Wiberg's bond orders (both in intrinsic atomic orbitals) and frontier levels are ωB97M-V's in SMD. Atoms are numbered by their lines in that point's own structure, and angles are in degrees.", "free_energies": "A free energy adds to each method's energy the zero-point and thermal terms of a rigid rotor and harmonic oscillator, with Grimme's free-rotor entropy for soft modes, at 1 mol/L. Each state is the lowest arrangement that was found for it, with no symmetry number or entropy of conformers, so values are for one bond. Changes of conformer and of hydrogen bonds, the moves of protons away from an intermediate's centre or within the reactants' and products' complexes, and a metal's uptake of water are all taken to be fast.", "barriers_and_rates": "The barrier is the largest rise in free energy along the path, from the separate reactants, their complex, or any intermediate that is reached before that rise's top. B3LYP-D4, with estimated thermal terms, judges which minima off the path are so reached. But where such a minimum seemed deep enough to raise the barrier, and its way in lay within about 30 kJ/mol of that top, ωB97M-V at 25 °C settles it for all methods. Every method's barrier is along the path that is lowest by ωB97M-V, which needn't be its own lowest. Rates are Eyring's, with no tunnelling or recrossing. The continuum is that of pure water at 25 °C at every temperature, which is a rough stand-in for a hot or concentrated bath, and its own entropy is counted in the energy. Bringing molecules together costs a gas's entropy here, so a barrier from the separate reactants probably grows too fast with temperature, by roughly 15 kJ/mol in 100 K, and these rates give no reliable activation energy."}, "known_errors": "These calculations missed their check against measurements, in every method. On 31 measured rates of molecules in water, ωB97M-V's barriers are 13 kJ/mol (17%) off on average, which is over a hundredfold in rate. It orders 49 of 53 clearly different pairs of molecules' rates rightly, but its differences are about as far off as the measured ones are large. Against 19 etch rates of Si, Ge and their compounds, each taken as one site's barrier, it's 27 kJ/mol (30%) off, and orders only 16 of 21 clear pairs rightly, so it doesn't predict selectivities. Its 22 activation energies are 30 kJ/mol (51%) too low on average. No molecule tested an oxidation, fluoride's attack on Si, or any bond of Si or Ge but Si–O, and nothing tested HfO₂, ZrO₂, a low-k film or any III–V compound but AlN. For Si–Si and Si–H bonds, ωB97M-V's barriers are 4 kJ/mol (5%) off on average against five etch rates of silicon, in baths with no oxidant. In our own tests, three new searches in place of the one, with an earlier and less thorough way of following them up, moved 102 barriers by 4 kJ/mol (6%) on average, 13 of them by over 10, and by at most 26. Converging and vibrating the structures again in a triple-zeta basis on every atom moved 21 smaller cases' barriers by 1.2 kJ/mol (1.4%) on average, and by at most 4. The forces leave out the grid's response. Adding it, on a finer grid, moved 34 structures' free energies by 0.3 kJ/mol on average (0.4% of a typical barrier), and by at most 3.", "separate_reactants": {"about": "The zero of every level is the cluster alone at 1 mol/L, and the etchant together with its waters at 1 mol/L, each in the continuum. The etchant's waters are arranged as in a further search, for forms with fewer hydrogen bonds, whose softer vibrations lower the free energy. ", "cluster": {"centre": "Si1", "centre's_charge": 0.59, "centre's_neighbours": [{"atoms": "Si1–H2", "group": "H, which leaves", "length_ang": 1.484, "bond_order": 0.97, "charge": -0.15}, {"atoms": "Si1–H3", "group": "H", "length_ang": 1.484, "bond_order": 0.97, "charge": -0.15, "angle_from_the_leaving_atom": 109}, {"atoms": "Si1–H4", "group": "H", "length_ang": 1.484, "bond_order": 0.97, "charge": -0.15, "angle_from_the_leaving_atom": 109}, {"atoms": "Si1–H5", "group": "H", "length_ang": 1.484, "bond_order": 0.97, "charge": -0.15, "angle_from_the_leaving_atom": 109}], "highest_filled_eV": -12.002, "lowest_empty_eV": 1.336}, "etchant_with_its_waters": {"molecules": "H₂NO⁻ + 3 H₂O", "highest_filled_eV": -8.154, "imaginary_modes_counted_as_real_per_cm": ["20i"]}}, "mechanism": "associative: the centre takes a new group, and the bond breaks afterwards", "lowest_path_found": [{"point": "the reactants' complex", "molecules": "H₂NO⁻ + SiH₄ + 3 H₂O", "free_energy_at_25_C_kJ_per_mol": {"ωB97M-V": 33.3, "PBE0-D3(BJ)": 32.0, "r²SCAN-D4": 31.0, "LC-ωPBE-D3(BJ)": 34.0, "CCSD(T)": 36.2, "ωB97M-V in C-PCM": 37.9}, "energy_without_thermal_terms_by_ωB97M-V_kJ_per_mol": -17.9, "centre": "Si1", "centre's_charge": 0.57, "centre's_neighbours": [{"atoms": "Si1–H2", "group": "H, which leaves", "length_ang": 1.481, "bond_order": 0.96, "charge": -0.14}, {"atoms": "Si1–H8", "group": "H", "length_ang": 1.488, "bond_order": 0.95, "charge": -0.15, "angle_from_the_leaving_atom": 108}, {"atoms": "Si1–H9", "group": "H", "length_ang": 1.481, "bond_order": 0.96, "charge": -0.15, "angle_from_the_leaving_atom": 111}, {"atoms": "Si1–H10", "group": "H", "length_ang": 1.482, "bond_order": 0.96, "charge": -0.15, "angle_from_the_leaving_atom": 110}], "imaginary_modes_counted_as_real_per_cm": ["29i"]}, {"point": "saddle 1", "what": "Between the two ends of its descents, Si1–O3 forms and H16 moves from O3 to O6.", "unstable_mode_per_cm": "431i", "that_mode_mostly_changes": ["O6–H16", "O3–H16"], "free_energy_at_25_C_kJ_per_mol": {"ωB97M-V": 47.2, "PBE0-D3(BJ)": 45.9, "r²SCAN-D4": 44.2, "LC-ωPBE-D3(BJ)": 50.2, "CCSD(T)": 54.4, "ωB97M-V in C-PCM": 46.6}, "energy_without_thermal_terms_by_ωB97M-V_kJ_per_mol": -2.2, "centre": "Si1", "centre's_charge": 0.62, "centre's_neighbours": [{"atoms": "Si1–H2", "group": "H, which leaves", "length_ang": 1.487, "bond_order": 0.92, "charge": -0.18}, {"atoms": "Si1–O3", "group": "OH(N)", "length_ang": 2.294, "bond_order": 0.18, "charge": -0.58, "hydrogen_bonds_accepted": 0, "angle_from_the_leaving_atom": 80}, {"atoms": "Si1–H8", "group": "H", "length_ang": 1.484, "bond_order": 0.94, "charge": -0.17, "angle_from_the_leaving_atom": 115}, {"atoms": "Si1–H9", "group": "H", "length_ang": 1.485, "bond_order": 0.93, "charge": -0.17, "angle_from_the_leaving_atom": 118}, {"atoms": "Si1–H10", "group": "H", "length_ang": 1.519, "bond_order": 0.86, "charge": -0.23, "angle_from_the_leaving_atom": 100}], "other_changing_bonds": [{"atoms": "O3–H16", "length_ang": 1.153, "bond_order": 0.48}, {"atoms": "O6–H16", "length_ang": 1.278, "bond_order": 0.38}]}, {"point": "intermediate 1", "what": "an adduct", "molecules": "SiH₆NO⁻ + 3 H₂O", "free_energy_at_25_C_kJ_per_mol": {"ωB97M-V": 13.9, "PBE0-D3(BJ)": 15.0, "r²SCAN-D4": 13.6, "LC-ωPBE-D3(BJ)": 18.9, "CCSD(T)": 17.4, "ωB97M-V in C-PCM": 12.6}, "energy_without_thermal_terms_by_ωB97M-V_kJ_per_mol": -47.2, "centre": "Si1", "centre's_charge": 0.65, "centre's_neighbours": [{"atoms": "Si1–H2", "group": "H, which leaves", "length_ang": 1.502, "bond_order": 0.9, "charge": -0.21}, {"atoms": "Si1–O3", "group": "O(N)", "length_ang": 1.942, "bond_order": 0.34, "charge": -0.61, "hydrogen_bonds_accepted": 2, "angle_from_the_leaving_atom": 88}, {"atoms": "Si1–H8", "group": "H", "length_ang": 1.5, "bond_order": 0.89, "charge": -0.21, "angle_from_the_leaving_atom": 121}, {"atoms": "Si1–H9", "group": "H", "length_ang": 1.502, "bond_order": 0.9, "charge": -0.21, "angle_from_the_leaving_atom": 116}, {"atoms": "Si1–H10", "group": "H", "length_ang": 1.558, "bond_order": 0.81, "charge": -0.29, "angle_from_the_leaving_atom": 94}]}, {"point": "saddle 2", "what": "Between the two ends of its descents, Si1–H2 breaks and H17 moves from O7 to H2.", "unstable_mode_per_cm": "753i", "that_mode_mostly_changes": ["O7–H17", "H2–H17"], "free_energy_at_25_C_kJ_per_mol": {"ωB97M-V": 76.2, "PBE0-D3(BJ)": 70.1, "r²SCAN-D4": 63.5, "LC-ωPBE-D3(BJ)": 79.9, "CCSD(T)": 85.8, "ωB97M-V in C-PCM": 72.9}, "energy_without_thermal_terms_by_ωB97M-V_kJ_per_mol": 24.0, "centre": "Si1", "centre's_charge": 0.9, "centre's_neighbours": [{"atoms": "Si1–H2", "group": "H₂, which leaves", "length_ang": 2.041, "bond_order": 0.22, "charge": -0.27}, {"atoms": "Si1–O3", "group": "O(N)", "length_ang": 1.728, "bond_order": 0.58, "charge": -0.68, "hydrogen_bonds_accepted": 0, "angle_from_the_leaving_atom": 174}, {"atoms": "Si1–H8", "group": "H", "length_ang": 1.48, "bond_order": 0.91, "charge": -0.19, "angle_from_the_leaving_atom": 81}, {"atoms": "Si1–H9", "group": "H", "length_ang": 1.479, "bond_order": 0.91, "charge": -0.17, "angle_from_the_leaving_atom": 78}, {"atoms": "Si1–H10", "group": "H", "length_ang": 1.479, "bond_order": 0.91, "charge": -0.19, "angle_from_the_leaving_atom": 80}], "other_changing_bonds": [{"atoms": "H2–H17", "length_ang": 0.938, "bond_order": 0.56}, {"atoms": "O7–H17", "length_ang": 1.349, "bond_order": 0.32}], "other_imaginary_modes_counted_as_real_per_cm": ["16i"]}, {"point": "the products' complex", "molecules": "SiH₆NO₂⁻ + H₂ + 2 H₂O", "free_energy_at_25_C_kJ_per_mol": {"ωB97M-V": -58.2, "PBE0-D3(BJ)": -47.1, "r²SCAN-D4": -56.0, "LC-ωPBE-D3(BJ)": -50.3, "CCSD(T)": -56.1, "ωB97M-V in C-PCM": -62.0}, "energy_without_thermal_terms_by_ωB97M-V_kJ_per_mol": -99.1, "centre": "Si1", "centre's_charge": 1.03, "centre's_neighbours": [{"atoms": "Si1–H2", "group": "H₂, which leaves", "length_ang": 4.865, "bond_order": 0, "charge": 0.0}, {"atoms": "Si1–O3", "group": "O(N)", "length_ang": 1.87, "bond_order": 0.46, "charge": -0.64, "hydrogen_bonds_accepted": 1}, {"atoms": "Si1–O7", "group": "OH", "length_ang": 1.784, "bond_order": 0.54, "charge": -0.99, "hydrogen_bonds_accepted": 0}, {"atoms": "Si1–H8", "group": "H", "length_ang": 1.505, "bond_order": 0.86, "charge": -0.25}, {"atoms": "Si1–H9", "group": "H", "length_ang": 1.495, "bond_order": 0.86, "charge": -0.23}, {"atoms": "Si1–H10", "group": "H", "length_ang": 1.505, "bond_order": 0.86, "charge": -0.25}]}], "barrier": {"at_25_C_kJ_per_mol": {"ωB97M-V": 76.2, "PBE0-D3(BJ)": 70.1, "r²SCAN-D4": 63.5, "LC-ωPBE-D3(BJ)": 79.9, "CCSD(T)": 85.8, "ωB97M-V in C-PCM": 72.9}, "range_over_the_methods_kJ_per_mol": 22.3, "that_range_as_percent_of_ωB97M-V's_barrier": 29, "by_ωB97M-V_it_runs": "from the separate reactants to saddle 2", "its_parts_by_ωB97M-V_kJ_per_mol": {"energy_in_a_vacuum": 2.6, "the_continuum": 21.5, "zero_point_energy": 5.1, "thermal_enthalpy": -5.0, "minus_T_times_entropy": 52.0}, "the_same_rise_by_the_structures'_B3LYP-D4_kJ_per_mol": 84.1}, "rates": [{"celsius": 25, "barrier_by_ωB97M-V_kJ_per_mol": 76.2, "log10_of_the_rate_per_second_with_1_mol_per_L_of_etchant": {"ωB97M-V": -0.6, "PBE0-D3(BJ)": 0.5, "r²SCAN-D4": 1.7, "LC-ωPBE-D3(BJ)": -1.2, "CCSD(T)": -2.2, "ωB97M-V in C-PCM": 0.0}, "log10_of_the_dilute_rate_constant_from_the_separate_reactants_by_ωB97M-V_L_per_mol_s": -0.6}, {"celsius": 80, "barrier_by_ωB97M-V_kJ_per_mol": 85.3, "log10_of_the_rate_per_second_with_1_mol_per_L_of_etchant": {"ωB97M-V": 0.3, "PBE0-D3(BJ)": 1.2, "r²SCAN-D4": 2.1, "LC-ωPBE-D3(BJ)": -0.3, "CCSD(T)": -1.2, "ωB97M-V in C-PCM": 0.7}}], "net_reaction": {"about": "That bond's reaction with the neutral reagent, between separate molecules in the continuum with no explicit water, each at 1 mol/L but for water, which is pure. Against eight measured equilibria, ωB97M-V's net reactions are 28 kJ/mol (109%) too favourable for the four in which HF replaces a borate's OH, and 6 (47%) off on average for the rest.", "smiles": "NO + [SiH4] >> NO[SiH3] + [H][H]", "free_energy_at_25_C_kJ_per_mol": {"ωB97M-V": -45.6, "PBE0-D3(BJ)": -37.4, "r²SCAN-D4": -49.7, "LC-ωPBE-D3(BJ)": -39.9, "CCSD(T)": -46.7, "ωB97M-V in C-PCM": -50.1}, "energy_without_thermal_terms_by_ωB97M-V_kJ_per_mol": -44.9}, "starts_in_the_search": 9185, "series": ["Si–H, with H or SiH₃ on the centre, in which what changes is the number of SiH₃ groups on the centre", "Si–H, with H or GeH₃ on the centre, in which what changes is the number of GeH₃ groups on the centre", "Si–H, with H or OH on the centre, in which what changes is the number of OH groups on the centre", "Si–H, with H or F on the centre, in which what changes is the number of F groups on the centre", "Si–H, with H or NH₂ on the centre, in which what changes is the number of NH₂ groups on the centre", "Si–H, with H or CH₃ on the centre, in which what changes is the number of CH₃ groups on the centre", "SiH₃–H with each etchant"], "structures_ang": {"the separate cluster": ["Si 0.000 0.000 0.000", "H 0.096 1.354 0.601", "H 1.251 -0.303 -0.740", "H -0.196 -1.005 1.074", "H -1.151 -0.045 -0.936"], "the reactants' complex": ["Si -1.543 -0.144 -1.625", "H -0.818 1.136 -1.456", "O 0.483 -0.491 0.929", "N 1.649 -0.201 0.159", "O 1.700 2.526 0.329", "O -0.081 -2.982 0.779", "O -0.634 1.648 1.778", "H -2.410 -0.038 -2.829", "H -2.405 -0.416 -0.452", "H -0.585 -1.254 -1.841", "H 2.431 -0.725 0.567", "H 1.517 -0.611 -0.774", "H 1.799 1.532 0.190", "H 0.878 2.558 0.855", "H 0.129 -1.975 0.820", "H -0.461 -3.124 -0.099", "H -0.206 0.782 1.410", "H -1.441 1.776 1.259"], "saddle 1": ["Si -1.096 -1.263 1.717", "H -0.836 -1.516 0.275", "O 0.574 0.264 1.335", "N 1.715 -0.231 0.637", "O 0.141 1.585 -2.419", "O -0.109 2.232 0.084", "O -0.020 -1.150 -2.512", "H -0.058 -1.786 2.640", "H -1.757 0.014 2.088", "H -2.224 -2.249 1.962", "H 1.376 -0.967 0.004", "H 2.277 -0.721 1.340", "H 0.038 1.861 -1.441", "H 1.018 1.902 -2.680", "H -1.037 2.402 0.299", "H 0.232 1.198 0.752", "H -0.286 -1.411 -1.617", "H 0.053 -0.163 -2.467"], "intermediate 1": ["Si 1.172 0.464 2.053", "H 2.101 1.317 1.238", "O 0.204 0.092 0.412", "N -0.331 1.224 -0.261", "O 1.526 -1.285 -1.471", "O -1.800 -1.689 -0.013", "O -1.895 0.177 -2.264", "H 1.314 -1.029 2.081", "H -0.072 1.148 2.545", "H 1.955 0.681 3.383", "H 0.456 1.841 -0.499", "H -0.890 1.749 0.426", "H 0.915 -1.988 -1.736", "H 1.037 -0.787 -0.758", "H -2.053 -1.280 -0.863", "H -1.048 -1.107 0.270", "H -1.295 0.621 -1.589", "H -1.297 -0.147 -2.954"], "saddle 2": ["Si -1.204 -0.808 0.739", "H -0.084 -0.496 2.417", "O -2.276 -1.155 -0.572", "N -1.740 -0.751 -1.842", "O 0.949 0.152 -2.309", "O 1.952 1.723 -0.249", "O 1.837 0.717 2.157", "H -1.051 0.661 0.655", "H -2.077 -1.345 1.805", "H 0.006 -1.583 0.387", "H -1.839 -1.571 -2.449", "H -2.399 -0.057 -2.210", "H 0.034 -0.137 -2.073", "H 1.257 0.699 -1.550", "H 1.479 2.566 -0.188", "H 1.911 1.327 0.688", "H 0.706 -0.005 2.302", "H 2.540 0.063 2.291"], "the products' complex": ["Si 0.636 -1.921 0.795", "H 0.157 0.894 -3.145", "O 0.268 -0.144 0.343", "N -1.090 0.148 0.059", "O 1.371 2.297 0.622", "O -1.284 2.848 -0.400", "O 1.195 -3.552 1.253", "H -0.388 -1.821 1.894", "H 2.039 -1.422 0.932", "H 0.047 -2.349 -0.522", "H -1.265 1.848 -0.274", "H -1.650 -0.175 0.860", "H 0.469 0.903 -2.451", "H -1.375 -0.450 -0.729", "H -1.272 2.978 -1.360", "H 0.589 2.773 0.281", "H 0.482 -4.208 1.276", "H 1.069 1.352 0.565"]}, "run_times": ["search by a learned potential (OrbMol-v2) plus a model of solvation, 2 runs (13 to 18 atoms): 217 to 891 s each on 16 vCPUs (AMD EPYC).", "convergence of saddles, with the descents to their ends, by B3LYP-D4 in C-PCM water, in PySCF, 2 runs (18 atoms): 367 to 437 s each on 4 vCPUs (AMD EPYC).", "relaxation of the lowest candidates by B3LYP-D4 in C-PCM water, in PySCF, 8 runs (2 to 18 atoms): 12 to 241 s each on 4 vCPUs (AMD EPYC, Intel Xeon).", "vibrations by B3LYP-D4 in C-PCM water, in PySCF, 5 runs (18 atoms): 146 to 272 s each on 16 vCPUs (AMD EPYC).", "search by a learned potential (OrbMol-v2) plus a model of solvation, 4 runs (2 to 8 atoms): 13 to 190 s each on 4 vCPUs (AMD EPYC).", "vibrations by B3LYP-D4 in C-PCM water, in PySCF, 5 runs (2 to 13 atoms): 4 to 181 s each on 4 vCPUs (AMD EPYC).", "def2-TZVPD single points in PySCF, in four functionals in SMD water, and in ωB97M-V also in C-PCM and a vacuum, 10 runs (2 to 18 atoms): 5 to 250 s each on 4 vCPUs (AMD EPYC, Intel Xeon)."]}